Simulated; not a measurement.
{"formula": "NaPtPaS3", "space_group": "Cmcm", "property": "Bader charges", "method": {"name": "r²SCAN, with Bader's analysis of the density", "program": "our DFT code", "known_error": "In our tests on over 100 crystals, our DFT code's and VASP's mean charges of an element differed by 0.01 e in the median, and by about 0.3 e at most, in perchlorates, where our DFT code's match a calculation with all the electrons."}, "notes": ["Sites are numbered by element in the order of the structure's list, and are given only where an element's atoms differ by 0.05 e or more.", "A Bader charge is not an oxidation state: in a salt it's usually smaller, and in an alloy it also counts how the atoms share the space.", "Our own script averages the atoms' charges, and gives any maximum of the density on a bond between two like atoms of a non-metal or metalloid to those atoms.", "The values leave out spin–orbit coupling.", "The remaining notes are on the crystal's structure and ground state.", "Few compounds of Pa have been made, so a missing competing phase is likelier than usual.", "The ground state's two gaps alone don't show whether spin–orbit coupling has inverted the bands.", "With spin–orbit coupling a gap in r²SCAN is usually too narrow, unless the bands are inverted, so it needn't be nearer the real one than the gap without."], "structure": {"cell": {"a": 3.927, "b": 13.065, "c": 10.081}, "sites": [["Na", "4c", 0, 0.2443, 0.25], ["Pt", "4c", 0, 0.5293, 0.25], ["Pa", "4a", 0, 0, 0], ["S", "4c", 0, 0.918, 0.25], ["S", "8f", 0, 0.3634, 0.5573]], "relaxed_in": "r²SCAN", "starting_structure": "a calculated one from the Alexandria database"}, "values": {"mean_charges_e": {"Na": 0.89, "Pt": -0.29, "Pa": 2.21, "S": -0.94}, "charges_of_unlike_sites_e": {"S1": -0.87, "S2": -0.97}, "mean_basin_volumes_Å3": {"Na": 10.0, "Pt": 21.3, "Pa": 18.4, "S": 26.5}}, "ground_state": {"method": "r²SCAN", "program": "our DFT code", "energy_above_hull_meV_per_atom": 71, "magnetic_order": "none"}, "notes_on_the_results": {"notes": ["The remaining notes are on the crystal's structure and ground state.", "At its size, the gap in r²SCAN is typically 20 to 40% too narrow, by our tests, and can be under half the real one."]}, "run_times": {"this_property": ["Our DFT code, r²SCAN single point with Bader charges (12 atoms, 180 k-points): 55 s on 4 vCPUs (Intel Xeon)."]}}